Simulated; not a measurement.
{"formula": "BaAuZnSn2", "space_group": "I-4m2", "property": "Mössbauer parameters", "of": {"nucleus": "119Sn"}, "method": {"name": "r²SCAN", "program": "dft", "known_error": "In our tests its isomer shifts missed 27 measured ones by 0.12 mm/s on average, and its splittings were typically a quarter off, and too large for tin(II)."}, "notes": ["The parameters are for atoms at rest. Velocities are for the γ ray of 23.87 keV. The splitting has the sign of eQVzz, for the excited level's tabulated quadrupole moment Q of −132 mb (Stone, IAEA, INDC(NDS)-0833, 2021).", "The isomer shift is against CaSnO₃ or SnO₂, from the density at the nucleus by a straight line that is fitted to the measured shifts of 27 sites. How well it ranks similar crystals hasn't been tested.", "Spin–orbit coupling is left out, which can move the gradients at and beside Au and Sn. In our tests it moved some heavy elements' by next to nothing, and Bi's in Bi₂Se₃ by over half."], "values": {"sites": {"Sn": {"isomer_shift_mm_per_s": 1.97, "quadrupole_splitting_mm_per_s": -0.65, "Vzz_1e21_V_per_m2": 7.73, "asymmetry": 0.32, "Vzz_axis": "along c (towards a neighbouring Sn)"}}}, "structure": {"cell": {"a": 4.813, "c": 11.347}, "sites": [["Ba", "2a", 0, 0, 0], ["Au", "2c", 0, 0.5, 0.25], ["Zn", "2d", 0, 0.5, 0.75], ["Sn", "4e", 0, 0, 0.3713]], "relaxed_in": "r²SCAN", "starting_structure": "a calculated one from the Alexandria database"}, "ground_state": {"method": "r²SCAN", "program": "dft", "energy_above_hull_meV_per_atom": 28, "magnetic_order": "none"}, "notes_on_the_results": {"notes": ["By Löwdin's projections, Sn's valence shell holds 1.51 s and 3.15 p electrons, of which the p orbital along the axis of Vzz holds 0.92 electrons, and the two across it 1.11 each on average. These counts move charge from anions to cations, so they compare only between sites with like neighbours, and to about 0.03 electron. In our tests an imbalance of under 0.2 electron followed the gradient poorly. In a few test crystals an s electron was worth about +3.6 mm/s of shift, and a p electron −0.4."]}, "run_times": {"this_property": ["r²SCAN single point with electric field gradients, 2 runs (5 atoms): 34 s (1,600 k-points) and 61 s (3,200 k-points) on 4 vCPUs (AMD EPYC).", "r²SCAN single point (5 atoms, 600 k-points): 23 s on 4 vCPUs (AMD EPYC).", "Together these used 7.9 vCPU-minutes."]}}